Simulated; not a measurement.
{"formula": "Rh5CuZn4", "space_group": "P4/mmm", "property": "electric field gradients and quadrupole couplings", "method": {"name": "r²SCAN", "program": "dft", "known_error": "In our tests on 74 crystals, none a known magnet or with a U, 83 quadrupole couplings lay typically 10% from the measured ones, but small ones can be far off, and in four salts with nearly degenerate d orbitals Fe's Mössbauer splittings were mostly 1.6 to 3 times too large."}, "notes": ["The gradients are for atoms at rest. Vzz is the tensor's principal value of largest size. A coupling is the size of eQVzz/h, for the isotope's tabulated quadrupole moment Q (Stone, IAEA, INDC(NDS)-0833, 2021). A site's number counts its element's sites in the structure's order.", "The gradients are those of the magnetic state, whose order, uneven filling of the orbitals or slight distortion can give a site a gradient or an asymmetry that the structure's symmetry forbids. Where it makes a site's atoms differ, the largest is given. An NQR line leaves out the hyperfine field of that order, which would split it."], "caution": "Some of these results are doubtful; see the notes after them.", "structure": {"cell": {"a": 2.978, "c": 14.884}, "sites": [["Rh", "1a", 0, 0, 0], ["Rh", "2g", 0, 0, 0.2009], ["Rh", "2g", 0, 0, 0.4024], ["Cu", "1d", 0.5, 0.5, 0.5], ["Zn", "2h", 0.5, 0.5, 0.1004], ["Zn", "2h", 0.5, 0.5, 0.3016]], "relaxed_in": "r²SCAN", "starting_structure": "a calculated one from the Alexandria database"}, "values": {"sites": {"Rh1": {"Vzz_1e21_V_per_m2": 0.47, "asymmetry": 0.0}, "Rh2": {"Vzz_1e21_V_per_m2": 0.36, "asymmetry": 0.0}, "Rh3": {"Vzz_1e21_V_per_m2": -1.61, "asymmetry": 0.0}, "Cu": {"Vzz_1e21_V_per_m2": 0.51, "asymmetry": 0.0, "Vzz_axis": "along c", "isotope": "63Cu", "quadrupole_coupling_size_MHz": 2.69, "highest_NQR_line_MHz": 1.35}, "Zn1": {"Vzz_1e21_V_per_m2": 0.01}, "Zn2": {"Vzz_1e21_V_per_m2": -0.26, "asymmetry": 0.0, "isotope": "67Zn", "quadrupole_coupling_size_MHz": 0.778, "highest_NQR_line_MHz": 0.233}}}, "ground_state": {"method": "r²SCAN", "program": "dft", "energy_above_hull_meV_per_atom": 39, "magnetic_order": "ferromagnetic", "kind_of_order_is_decided_in_this_method": false}, "notes_on_the_results": {"notes": ["By Löwdin's projections, Cu's d orbitals hold 9.64 electrons, and dxy + dx²−y² − (dxz + dyz)/2 − dz² is 0.00, with z along the axis of Vzz. These counts move charge from anions to cations, so they compare only between sites with like neighbours, and to about 0.03 electron. A positive imbalance makes Vzz more positive, but uneven p orbitals, which aren't counted, often outweigh it.", "At Rh1, Rh2, Rh3, Zn1 and Zn2, a coarser mesh of k-points may change the gradient by up to a quarter, or by 0.04 × 10²¹ V/m² where it is small.", "At Zn1 the asymmetry comes out as 0.00, and 67Zn's coupling and highest NQR line as 0.018 and 0.005 MHz. Only Vzz is given as a value, and it shows only that the gradient is near zero, since in a metal so small a one may be mostly the k-mesh's noise.", "The remaining notes are on the crystal's structure and ground state.", "The magnetic order is undecided, since the lowest states are too close to rank with confidence. DFT often gives a metal weak moments that the real one lacks, so this one's may not be real.", "The ground state leaves out spin–orbit coupling, which is strong on Rh, and can change or remove the moments, and with them the order and any gap."]}, "run_times": {"this_property": ["r²SCAN single point with electric field gradients, 2 runs (10 atoms, spin-polarised): 41 s (1,350 k-points) and 93 s (2,888 k-points) on 16 vCPUs.", "r²SCAN single point (10 atoms, 676 k-points, spin-polarised): 1.7 min on 4 vCPUs (AMD EPYC).", "Together these used 42 vCPU-minutes."]}}